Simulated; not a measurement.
{"formula": "Ba2LaB18", "space_group": "P4/mmm", "property": "surface energy and work function", "of": {"face": "(1 1 3)", "termination": "9 B, with Ba2La at 0.50 Å beneath it as cut"}, "method": {"name": "r²SCAN on a slab", "program": "dft", "known_error": "In our r²SCAN tests, work functions were 0.2 eV too low on average and up to 0.7 (37 faces of 16 crystals), and five elements' mean surface energies within 21% of measurement; compounds' are untested."}, "notes": ["The surface stress is rough: in our test on one face of a metal, it went from 0.8 to 1.9 N/m with the mesh and the thickness.", "The slab is bare and stoichiometric. A learned potential (PET-OMat) chose its cut and starting positions, from which r²SCAN relaxed it. A reconstruction may have been missed, and no other thickness was tried."], "structure": {"cell": {"a": 4.223, "c": 12.684}, "sites": [["Ba", "2g", 0, 0, 0.3332], ["La", "1a", 0, 0, 0], ["B", "2h", 0.5, 0.5, 0.0658], ["B", "2h", 0.5, 0.5, 0.2631], ["B", "2h", 0.5, 0.5, 0.4011], ["B", "4o", 0.2043, 0.5, 0.5], ["B", "8t", 0.2028, 0.5, 0.1634]], "relaxed_in": "r²SCAN", "starting_structure": "a guess, made by putting other elements into another crystal's structure, and relaxing or resizing it with learned potentials", "slab": {"atoms": 105, "thickness_A": 12.2, "surface_cell": {"a": 5.97, "b": 15.81, "gamma": 79.1}}}, "values": {"surface_energy_J_per_m2": 1.85, "work_function_eV": 3.83, "tensile_surface_stress_averaged_over_directions_N_per_m": 0.5, "outer_atoms_move_out_from_slab_middle_A": {"B": {"least": -0.24, "greatest": -0.13}}}, "ground_state": {"method": "r²SCAN", "program": "dft", "energy_above_hull_meV_per_atom": 0, "magnetic_order": "none"}, "notes_on_the_results": {"notes": ["The cut breaks 25.9 Ba–B (3.11 to 3.13 Å), 19.4 B–B (1.76 to 1.78 Å) and 12.9 La–B (3.08 to 3.10 Å) bonds per nm², for the two new faces together."]}, "run_times": {"this_property": ["The learned potential PET-OMat, first guess at the structure, which DFT may not use (21 atoms): 9 s on 4 vCPUs (Intel Xeon).", "The learned potential PET-OMat, screening and relaxations of candidate slabs, 4 runs: from 49 s (at most 112 atoms, 1 face) to 3.2 min (at most 200 atoms, 3 faces) on 16 vCPUs (Intel Xeon), summing to 8.1 min.", "r²SCAN relaxation in a fixed cell, 4 runs (cell with vacuum): from 11 s (21 atoms, 81 k-points, 6 steps) to 3.4 min (105 atoms, 21 k-points, 9 steps) on 16 vCPUs, summing to 5.3 min.", "r²SCAN single point, 8 runs: from 10 s (21 atoms, 1,014 k-points) to 2.2 min (105 atoms, 40 k-points, cell with vacuum) on 16 vCPUs, summing to 5.3 min.", "Together these used 5.0 vCPU-hours.", "These runs were for 4 cuts of its faces together."]}}